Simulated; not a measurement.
{"material": "amorphous Ta₁O₁.₅₂N₀.₆₅ on GaN", "family": "amorphous insulators on GaN and silicon carbide", "design": {"channel": "GaN", "host": "Ta", "guest": null, "share": 0.2, "nitrogen": 0.3}, "what": "one cell of amorphous Ta₁O₁.₅₂N₀.₆₅", "formula": "Ta31N21O46", "method": "Quenched from the melt with the learned potential PET-MAD, which also gave the vibrations, and relaxed with its cell in r²SCAN (our DFT code). The gap with vibrations is from one snapshot, so its difference from the gap at rest is noisy. A gap is at Γ. It passes over one filled level for every 20 anions, and up to as many empty ones that are spread over fewer than ten atoms. The optical permittivity is from r²SCAN in VASP.", "check_against_measurements": {"summary": "Barriers for holes were compared with 18 photoemission values from three groups, mostly of simple oxides on GaN. A change of insulator within one group's values was 0.63 eV off, against 1.03 eV for predicting no change, but among the metal oxides alone it was hardly better than predicting no change. Barriers for electrons failed the same check (1.6 eV off, no better than no change), and oxynitrides, the interface's own dipole and the other properties are unchecked.", "properties": {"barrier for holes": {"bar": "missed, with an error in a change of 0.63 eV, where 0.5 was allowed and predicting no change gives 1.03", "least_change_taken_as_resolved": "0.65 eV"}}, "failed": {"barrier for electrons": "an error in a change of 1.63 eV, against a bar of 0.50 and 1.60 for predicting no change"}}, "known_limit": "Against 12 measured cases on GaN and SiC, ten of this method's conduction edges were within about 0.8 eV, as often high as low. MgO's was about 3 eV too low, and that of an oxide of Al and Ti 1.5 eV too high. So a change in the barrier for electrons between insulators was no better than predicting none.", "caveats": ["By our own rule, a cell is partly crystallised if its cations' strongest Bragg peak is over half a perfect crystal's. Glassy ones have 0.15 to 0.4 of it, and some lie between.", "The hybrid's gaps of these glasses can miss those of real films by about 2 eV either way. Silica's is 9.9 eV against a measured 8.9 (Afanas'ev and Stesmans, 2000), and MgO's barriers on GaN are 2.3 eV for holes and 0.1 for electrons, against a measured 1.2 and 2.8 (Supardan and colleagues, 2019)."], "quench_ps": 14.1, "partly_crystallised": false, "density_g_cm3": 7.638, "optical_permittivity_zz": 5.204, "gap_ev": {"r2scan": 2.934, "hse06": 3.746, "dielectric_dependent_pbe0": 4.047, "dielectric_dependent_pbe0_with_vibrations": 3.769}, "cations": {"Ta": {"anions_around": 5.484, "median_bond_angstrom": 1.979}}, "largest_force_left_ev_angstrom": 0.027, "structure_from_learned_potential": {"lattice_angstrom": [[11.345, 0.0, 0.0], [0.0, 11.345, 0.0], [0.0, 0.0, 11.345]], "sites_fractional": [["N", 0.644, 0.4342, 0.4514], ["N", 0.0173, 0.0636, 0.9731], ["O", 0.2573, 0.1546, 0.5453], ["N", 0.791, 0.0217, 0.2622], ["Ta", 0.6776, 0.6492, 0.0671], ["O", 0.1685, 0.9497, 0.6292], ["O", 0.3948, 0.3943, 0.3006], ["Ta", 0.1678, 0.0616, 0.2742], ["Ta", 0.0206, 0.3656, 0.4442], ["O", 0.7689, 0.9683, 0.9898], ["O", 0.0573, 0.0853, 0.4477], ["Ta", 0.2797, 0.8559, 0.0597], ["N", 0.6938, 0.5003, 0.7076], ["O", 0.8707, 0.9339, 0.4811], ["O", 0.7351, 0.8522, 0.6942], ["Ta", 0.742, 0.5381, 0.5565], ["O", 0.0319, 0.2765, 0.5964], ["O", 0.6235, 0.5105, 0.1838], ["Ta", 0.2516, 0.853, 0.5183], ["O", 0.939, 0.8657, 0.1248], ["N", 0.424, 0.1976, 0.8352], ["O", 0.146, 0.3881, 0.7666], ["Ta", 0.444, 0.1806, 0.6686], ["N", 0.4026, 0.8121, 0.4292], ["Ta", 0.2737, 0.3396, 0.1472], ["Ta", 0.8007, 0.152, 0.6808], ["Ta", 0.5403, 0.4811, 0.3155], ["N", 0.8553, 0.2993, 0.7509], ["Ta", 0.9532, 0.2739, 0.175], ["O", 0.5835, 0.1038, 0.0529], ["O", 0.0274, 0.5169, 0.3644], ["O", 0.4019, 0.8398, 0.1723], ["O", 0.6193, 0.7554, 0.1799], ["Ta", 0.5177, 0.8347, 0.2954], ["Ta", 0.9181, 0.4924, 0.0394], ["Ta", 0.0071, 0.725, 0.1722], ["O", 0.9227, 0.4972, 0.8408], ["N", 0.921, 0.2651, 0.3515], ["Ta", 0.1721, 0.1048, 0.9334], ["N", 0.3365, 0.7499, 0.9296], ["O", 0.2176, 0.9398, 0.3766], ["Ta", 0.691, 0.8983, 0.8553], ["Ta", 0.5179, 0.2288, 0.9651], ["Ta", 0.9953, 0.4145, 0.7091], ["Ta", 0.6575, 0.1038, 0.2075], ["N", 0.3465, 0.5268, 0.7987], ["O", 0.8164, 0.1839, 0.1088], ["O", 0.997, 0.7294, 0.3361], ["O", 0.9452, 0.0725, 0.6706], ["O", 0.6148, 0.2269, 0.6566], ["O", 0.2272, 0.2388, 0.0243], ["N", 0.0068, 0.0984, 0.2217], ["N", 0.2679, 0.967, 0.9072], ["O", 0.2917, 0.4916, 0.0723], ["N", 0.2691, 0.1963, 0.2819], ["Ta", 0.76, 0.8267, 0.531], ["Ta", 0.3704, 0.5872, 0.9512], ["O", 0.7104, 0.747, 0.9358], ["O", 0.872, 0.4245, 0.1849], ["Ta", 0.6335, 0.2566, 0.4765], ["O", 0.719, 0.0601, 0.7866], ["N", 0.771, 0.1496, 0.5054], ["N", 0.9076, 0.4675, 0.5527], ["O", 0.1125, 0.346, 0.1963], ["O", 0.6476, 0.8458, 0.4126], ["O", 0.4099, 0.0186, 0.6798], ["O", 0.543, 0.9991, 0.2706], ["O", 0.5296, 0.5915, 0.9887], ["O", 0.047, 0.5869, 0.0708], ["O", 0.3585, 0.5564, 0.5441], ["O", 0.6412, 0.3162, 0.9019], ["O", 0.8406, 0.6472, 0.1231], ["O", 0.1, 0.5453, 0.6223], ["N", 0.8476, 0.6827, 0.5205], ["O", 0.3591, 0.3311, 0.6389], ["O", 0.1551, 0.1508, 0.7741], ["Ta", 0.1078, 0.106, 0.6182], ["Ta", 0.8927, 0.0849, 0.3855], ["O", 0.2198, 0.0152, 0.1244], ["N", 0.5291, 0.9029, 0.8626], ["O", 0.438, 0.3068, 0.0831], ["N", 0.4773, 0.2092, 0.4797], ["Ta", 0.4532, 0.6913, 0.5414], ["N", 0.1615, 0.775, 0.1336], ["Ta", 0.8986, 0.0229, 0.0816], ["Ta", 0.3783, 0.8865, 0.7997], ["O", 0.7535, 0.5051, 0.9792], ["Ta", 0.2689, 0.4679, 0.6678], ["N", 0.1904, 0.3729, 0.4575], ["O", 0.6393, 0.2385, 0.3005], ["N", 0.3619, 0.7815, 0.654], ["O", 0.62, 0.6758, 0.5668], ["Ta", 0.7551, 0.415, 0.8314], ["O", 0.9759, 0.3399, 0.0105], ["O", 0.5063, 0.633, 0.3581], ["Ta", 0.0088, 0.6293, 0.4824], ["Ta", 0.3141, 0.2695, 0.4283], ["O", 0.1466, 0.7319, 0.5057]]}, "structure_after_r2scan": {"lattice_angstrom": [[11.171, -0.331, 0.154], [-0.331, 11.801, 0.124], [0.154, 0.124, 10.963]], "sites_fractional": [["N", 0.652, 0.4293, 0.4391], ["N", 0.0197, 0.0436, 0.9666], ["O", 0.2659, 0.1661, 0.5602], ["N", 0.7937, 0.0156, 0.2654], ["Ta", 0.6803, 0.6504, 0.0573], ["O", 0.1724, 0.9554, 0.6247], ["O", 0.3897, 0.4067, 0.3045], ["Ta", 0.1719, 0.0693, 0.2752], ["Ta", 0.0319, 0.3707, 0.4207], ["O", 0.7436, 0.9782, 0.0259], ["O", 0.0619, 0.0822, 0.4426], ["Ta", 0.2813, 0.8624, 0.0557], ["N", 0.6837, 0.4819, 0.7086], ["O", 0.8611, 0.9268, 0.4823], ["O", 0.734, 0.8536, 0.7047], ["Ta", 0.744, 0.5302, 0.5566], ["O", 0.0209, 0.2729, 0.5828], ["O", 0.6165, 0.513, 0.1735], ["Ta", 0.2568, 0.8534, 0.5121], ["O", 0.9281, 0.856, 0.1261], ["N", 0.4068, 0.2056, 0.8378], ["O", 0.1504, 0.3752, 0.7549], ["Ta", 0.4415, 0.1872, 0.6664], ["N", 0.3871, 0.7966, 0.4063], ["Ta", 0.2614, 0.346, 0.1477], ["Ta", 0.8004, 0.1522, 0.6811], ["Ta", 0.5404, 0.4901, 0.318], ["N", 0.8511, 0.2947, 0.7537], ["Ta", 0.9453, 0.2704, 0.1717], ["O", 0.5533, 0.1038, 0.0516], ["O", 0.044, 0.5271, 0.3597], ["O", 0.4111, 0.8321, 0.1554], ["O", 0.6326, 0.7526, 0.1779], ["Ta", 0.5218, 0.8277, 0.2845], ["Ta", 0.9205, 0.4928, 0.0385], ["Ta", 1.0, 0.7214, 0.1761], ["O", 0.9293, 0.4801, 0.8411], ["N", 0.9159, 0.2595, 0.3525], ["Ta", 0.178, 0.0999, 0.9383], ["N", 0.3186, 0.7552, 0.9207], ["O", 0.2312, 0.9548, 0.3756], ["Ta", 0.6912, 0.9076, 0.8708], ["Ta", 0.501, 0.2321, 0.9735], ["Ta", 0.9986, 0.4003, 0.6972], ["Ta", 0.6677, 0.0906, 0.1862], ["N", 0.3427, 0.5338, 0.7957], ["O", 0.8199, 0.1767, 0.0975], ["O", 0.9893, 0.7266, 0.3434], ["O", 0.9411, 0.071, 0.6715], ["O", 0.6151, 0.2251, 0.6518], ["O", 0.2046, 0.2416, 0.0356], ["N", 0.0089, 0.1024, 0.2167], ["N", 0.2721, 0.9706, 0.8995], ["O", 0.285, 0.4925, 0.0693], ["N", 0.2638, 0.2078, 0.2894], ["Ta", 0.7564, 0.8116, 0.5441], ["Ta", 0.3614, 0.5997, 0.9462], ["O", 0.732, 0.7594, 0.9374], ["O", 0.8579, 0.4108, 0.1794], ["Ta", 0.6423, 0.2555, 0.4594], ["O", 0.7158, 0.0605, 0.7959], ["N", 0.7669, 0.1438, 0.505], ["N", 0.9097, 0.4622, 0.5419], ["O", 0.1052, 0.3558, 0.2344], ["O", 0.6208, 0.8315, 0.4421], ["O", 0.4211, 0.028, 0.6814], ["O", 0.5516, 0.9847, 0.2662], ["O", 0.5254, 0.6128, 0.9801], ["O", 0.0492, 0.5894, 0.0787], ["O", 0.3656, 0.5724, 0.5411], ["O", 0.6406, 0.3125, 0.9206], ["O", 0.8412, 0.6369, 0.126], ["O", 0.104, 0.5437, 0.6273], ["N", 0.8529, 0.6769, 0.5401], ["O", 0.3788, 0.3471, 0.6265], ["O", 0.1518, 0.1479, 0.7773], ["Ta", 0.1091, 0.0991, 0.6191], ["Ta", 0.8896, 0.0802, 0.3907], ["O", 0.2329, 0.0228, 0.1204], ["N", 0.5286, 0.8942, 0.873], ["O", 0.4245, 0.3108, 0.094], ["N", 0.4808, 0.2165, 0.4676], ["Ta", 0.4648, 0.7036, 0.5321], ["N", 0.1547, 0.7872, 0.1364], ["Ta", 0.9053, 0.0088, 0.0932], ["Ta", 0.3816, 0.891, 0.7939], ["O", 0.7558, 0.5145, 0.9706], ["Ta", 0.2728, 0.4662, 0.6571], ["N", 0.1987, 0.3816, 0.4767], ["O", 0.65, 0.2161, 0.285], ["N", 0.3728, 0.7973, 0.6423], ["O", 0.6255, 0.6584, 0.5738], ["Ta", 0.7548, 0.4086, 0.8333], ["O", 0.9975, 0.3526, 0.02], ["O", 0.5191, 0.6382, 0.3553], ["Ta", 0.0116, 0.6236, 0.4901], ["Ta", 0.3207, 0.2838, 0.4341], ["O", 0.1414, 0.7381, 0.5171]]}, "run_times": ["r²SCAN and HSE06 on the channel's crystal in our DFT code (4 atoms): 11 s on 16 vCPUs (Intel Xeon).", "melt, quench and vibrations of the glass with PET-MAD, 6 runs (98 atoms): 1,614 to 2,679 s each on 4 vCPUs (AMD EPYC).", "r²SCAN relaxation of the glass in our DFT code, 6 runs (98 atoms): 198 to 735 s each on 16 vCPUs (AMD EPYC, Intel Xeon).", "levels of the glass in our DFT code, once with HSE06 and twice with dielectric-dependent PBE0, 6 runs (98 atoms): 195 to 745 s each on 16 vCPUs (AMD EPYC, Intel Xeon).", "melt and quench of the insulator on the channel with PET-MAD, 10 runs (284 atoms): 784 to 1,603 s each on 16 vCPUs (AMD EPYC, Intel Xeon).", "r²SCAN relaxation of the stack in our DFT code, 10 runs (374 atoms): 345 to 766 s each on 16 vCPUs (AMD EPYC)."]}